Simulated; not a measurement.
{"formula": "YMn2AlC", "space_group": "Cmcm", "property": "electric field gradients and quadrupole couplings", "method": {"name": "r²SCAN", "program": "dft", "known_error": "In our tests on 74 crystals, none a known magnet or with a U, 83 quadrupole couplings lay typically 10% from the measured ones, but small ones can be far off, and in four salts with nearly degenerate d orbitals Fe's Mössbauer splittings were mostly 1.6 to 3 times too large."}, "notes": ["The gradients are for atoms at rest. Vzz is the tensor's principal value of largest size. A coupling is the size of eQVzz/h, for the isotope's tabulated quadrupole moment Q (Stone, IAEA, INDC(NDS)-0833, 2021).", "The gradients are those of the magnetic state, whose order, uneven filling of the orbitals or slight distortion can give a site a gradient or an asymmetry that the structure's symmetry forbids. Where it makes a site's atoms differ, the largest is given. An NQR line leaves out the hyperfine field of that order, which would split it.", "The remaining notes are on the crystal's structure and ground state.", "r²SCAN can give a metal moments that are too large, or that the real one lacks, and can choose the wrong order."], "caution": "Some of these results are doubtful; see the notes after them.", "structure": {"cell": {"a": 3.842, "b": 10.968, "c": 7.275}, "sites": [["Y", "4c", 0, 0.456, 0.25], ["Mn", "8f", 0, 0.1642, 0.0617], ["Al", "4c", 0, 0.7364, 0.25], ["C", "4a", 0, 0, 0]], "relaxed_in": "r²SCAN", "starting_structure": "a calculated one from the Alexandria database"}, "values": {"sites": {"Y": {"Vzz_1e21_V_per_m2": -1.82, "asymmetry": 0.58}, "Mn": {"Vzz_1e21_V_per_m2": 4.52, "asymmetry": 0.94, "isotope": "55Mn", "quadrupole_coupling_size_MHz": 36.1, "highest_NQR_line_MHz": 9.63}, "Al": {"Vzz_1e21_V_per_m2": -1.62, "asymmetry": 0.64, "Vzz_axis": "along a", "isotope": "27Al", "quadrupole_coupling_size_MHz": 5.73, "highest_NQR_line_MHz": 1.61}, "C": {"Vzz_1e21_V_per_m2": -2.91, "asymmetry": 0.51}}}, "ground_state": {"method": "r²SCAN", "program": "dft", "energy_above_hull_meV_per_atom": 75, "magnetic_order": "antiferromagnetic"}, "notes_on_the_results": {"notes": ["By Löwdin's projections, Al's p orbital along the axis of Vzz holds 0.94 electrons, and the two across it 0.88 each on average. These counts move charge from anions to cations, so they compare only between sites with like neighbours, and to about 0.03 electron. In our tests an imbalance of under 0.2 electron followed the gradient poorly.", "At Y, Mn and C, a coarser mesh of k-points may change the gradient by up to a quarter, or by 0.04 × 10²¹ V/m² where it is small.", "Where the asymmetry is near 1, Vzz's sign and axis say little."]}, "run_times": {"this_property": ["r²SCAN single point with electric field gradients, 2 runs (20 atoms, spin-polarised): 29 s (600 k-points) and 31 s (300 k-points) on 16 vCPUs.", "r²SCAN single point (20 atoms, 300 k-points, spin-polarised): 26 s on 16 vCPUs (AMD EPYC).", "Together these used 23 vCPU-minutes."]}}